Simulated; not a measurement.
{"formula": "Co5RuAl6", "space_group": "Cmmm", "property": "orbital make-up of the electronic states", "method": {"name": "r²SCAN, with Löwdin's projections of the states", "program": "our DFT code", "known_error": "In our tests on 61 crystals, our DFT code and VASP agreed within 0.05 eV on a centre and 1 point on a share nine times in ten, but another choice of orbitals often changes a share by 10 to 60% of itself, and typically moves a centre by 0.1 eV, or by 0.3 for an early metal's d and 0.7 for a metal's p."}, "notes": ["Our DFT code projects the states on free atoms' orbitals, made orthogonal by Löwdin's method, and our own script averages over energy, so counts and shares are approximate.", "A shell's centre is the mean energy of the middle 80% of its filled states, over all its element's atoms, and its marks are the means around their 10% and 90% points. Its count includes its share of the bonds, so a formally empty shell has one too.", "Energies are from the Fermi level, and states are counted down to −12 eV, or −17 for Al 3p. A shell may have gaps between its marks, so its centre is a mean and needn't be a level. Weight in a distant band can pull a mark far out, and the centre too.", "Densities of states are of both spins, and are converged to about 5%, except beside narrow peaks and in dips. Those at the Fermi level are averaged over about 0.1 eV, so beside a steep edge they take in its tail.", "The rest of the states lies in shells that aren't named, such as most elements' outer s, or in no orbital, as between the atoms. Most metals' empty p shells aren't projected on, so their neighbours' counts and shares take in part of that weight."], "caution": "The crystal's structure or ground state is in some doubt; see the notes after the results.", "structure": {"cell": {"a": 4.027, "b": 12.085, "c": 5.762}, "sites": [["Co", "2a", 0, 0, 0], ["Co", "4i", 0, 0.3324, 0], ["Co", "4j", 0, 0.331, 0.5], ["Ru", "2d", 0, 0, 0.5], ["Al", "4l", 0, 0.5, 0.2453], ["Al", "8n", 0, 0.1685, 0.249]], "relaxed_in": "r²SCAN", "starting_structure": "a calculated one from the Alexandria database"}, "values": {"filled_shells": {"Co 3d": {"electrons_per_atom": 8.1, "centre_eV": -1.78, "lower_mark_eV": -3.7, "upper_mark_eV": -0.8}, "Ru 4d": {"electrons_per_atom": 7.7, "centre_eV": -2.68, "lower_mark_eV": -5.3, "upper_mark_eV": -0.8}, "Al 3p": {"electrons_per_atom": 2.2, "centre_eV": -4.22, "lower_mark_eV": -8.0, "upper_mark_eV": -1.4}}, "states_at_the_fermi_level_per_eV_per_atom": 0.21, "mean_states_per_eV_per_atom_in_ranges_from_the_fermi_level": {"−1.5 to 0 eV": 1.31, "−0.3 to 0 eV": 0.27, "0 to 0.3 eV": 0.18, "0 to 1.5 eV": 0.41}, "shares_at_the_fermi_level_percent": {"Co 3d": 63, "Al 3p": 19, "Ru 4d": 8, "the rest": 10}, "states_at_the_fermi_level_per_eV_per_atom_of_its_element": {"Co 3d": 0.32, "Ru 4d": 0.21, "Al 3p": 0.082}}, "ground_state": {"method": "r²SCAN", "program": "our DFT code", "energy_above_hull_meV_per_atom": 0, "magnetic_order": "antiferromagnetic", "kind_of_order_is_decided_in_this_method": false}, "notes_on_the_results": {"notes": ["Within 1.5 eV of the Fermi level the density of states, per eV and atom and averaged over about 0.1 eV, is highest (2.67) at −1.35 eV. It stays above half of that from −1.88 to −0.73 eV, which reaches beyond those 1.5 eV. Within 1.5 eV of the Fermi level it is lowest (0.15) at +0.25 eV.", "The remaining notes are on the crystal's structure and ground state.", "The magnetic order is undecided, since the lowest states are too close to rank with confidence. DFT often gives a metal weak moments that the real one lacks, so this one's may not be real."]}, "run_times": {"this_property": ["Our DFT code, r²SCAN single point with density of states (12 atoms, 486 k-points, 3,468-point k-mesh for the density of states, spin-polarised): 3.0 min on 16 vCPUs (AMD EPYC)."]}}